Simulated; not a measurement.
{"formula": "C12H10Cl3P", "space_group": "C2/c", "property": "refractive index and optical absorption", "method": {"name": "r²SCAN+rVV10 by independent particles, moved to HSE06's gap, without excitons, local fields, phonons or spin–orbit coupling", "program": "dft", "known_error": "In our tests on three crystals of molecules or rare-gas atoms the refractive index was 6 to 9% too high, partly because their relaxed cells are denser than the measured ones."}, "notes": ["The onsets rest on HSE06's gap, which is too narrow in such crystals, and leave out excitons, which lower a real edge and so take back much of that error, or reverse it. In our two tests, that gap lay 0.3 and 0.4 eV above the measured edge of absorption.", "Coordinates of k are in the reciprocal axes of the conventional cell.", "The remaining notes are on the crystal's structure and ground state.", "In a crystal of molecules, the gap in r²SCAN+rVV10 was typically 35 to 45% narrower than by G₀W₀ in our tests."], "structure": {"cell": {"a": 14.406, "b": 10.604, "c": 7.879, "beta": 96.53}, "sites": [["C", "8f", 0.1099, 0.3234, 0.3033], ["C", "8f", 0.1118, 0.4423, 0.3787], ["C", "8f", 0.1922, 0.2635, 0.271], ["C", "8f", 0.1975, 0.5006, 0.4235], ["C", "8f", 0.2199, 0.0602, 0.604], ["C", "8f", 0.2226, 0.1782, 0.6815], ["H", "8f", 0.0481, 0.4898, 0.4029], ["H", "8f", 0.1531, 0.0162, 0.5633], ["H", "8f", 0.1583, 0.226, 0.7021], ["H", "8f", 0.1899, 0.1711, 0.2122], ["H", "8f", 0.1988, 0.4071, 0.9826], ["P", "4e", 0, 0.2437, 0.25], ["Cl", "4e", 0, 0.0531, 0.25], ["Cl", "8f", 0.0243, 0.2415, 0.9729]], "relaxed_in": "r²SCAN+rVV10", "starting_structure": "a measured one from the Crystallography Open Database"}, "values": {"refractive_index_at_long_wavelengths": 1.85, "electronic_permittivity": 3.42, "refractive_index_at_589_nm": 1.9, "refractive_index_at_589_nm_by_polarisation": {"perpendicular to the ab plane": 1.8, "along b": 1.91, "along a": 1.98}, "birefringence_at_long_wavelengths": 0.154, "birefringence_at_589_nm": 0.177, "abbe_number": 23, "onset_of_direct_absorption_at_1_per_μm_eV": 4.6, "onset_above_band_gap_eV": 0.07, "onset_of_direct_absorption_at_10_per_μm_eV": 4.64, "direct_absorption_at_589_nm_per_μm": 0, "efficiency_of_an_ideal_solar_cell_0.5_μm_thick_by_direct_absorption_percent": 0.0}, "ground_state": {"method": "r²SCAN+rVV10", "program": "dft", "energy_above_hull_meV_per_atom": 151, "magnetic_order": "none"}, "notes_on_the_results": {"notes": ["Every transition is moved up by 0.78 eV, which makes the least direct gap 4.60 eV, as in HSE06. The band gap in HSE06 is 4.53 eV, and without phonons nothing is absorbed between the two.", "The transition across r²SCAN+rVV10's least direct gap, at a point near k = (0, 0.67, 0), is weak: its Kane energy 2|p|²/m is 0.35 eV, as a mean over polarisations. The first transition at that point whose mean Kane energy is 1 eV or more lies 0.63 eV higher. But absorption is strong just above that gap, so the transition across the least direct gap doesn't describe the edge.", "The polarisations' onsets lie close together: their spread, from where one reaches 1 per μm to where all do, is 0.03 eV.", "Up to 12 eV, the mean ε₂, smoothed by 0.1 eV, has 5 peaks, of which the lowest in energy and the most prominent are 1.7 at 4.8 eV, 6.2 at 6.2 eV, 2.1 at 7.8 eV and 2.9 at 10.1 eV."]}, "run_times": {"this_property": ["HSE06 single point with band energies (52 atoms, 12 k-points, bands at 6 k-points): 22 s on 16 vCPUs (AMD EPYC).", "r²SCAN+rVV10 single point with independent-particle optics (52 atoms, 30 k-points, 15-point k-mesh for the optics, 221 bands, k·p interpolation between the k-points): 48 s on 16 vCPUs (Intel Xeon).", "r²SCAN+rVV10 single point with independent-particle optics (52 atoms, 30 k-points, 1 k-point for the optics, 83 empty bands): 30 s on 16 vCPUs (Intel Xeon).", "Together these used 27 vCPU-minutes."]}}